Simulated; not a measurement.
{"guest": "N", "face": "W(110)", "about": "N on the face and between the atoms under it. That bears on whether it gathers at the face of a growing film of W, or is buried in it.", "coverage": "1 N atom in the cell, or 1.8 on each nm²", "method": "Plane-wave PAW DFT in VASP 6.6.1, with its usual datasets at 450 eV. rev-vdW-DF2 made the structures, from the proposals of the learned potential PET-MAD. RPBE, BEEF-vdW and r²SCAN+rVV10 are single points on those, with all lengths scaled to each one's own lattice. The face is an ideal one, in a small cell with no other defect, and energies are electronic unless they say otherwise. The slab is W48, 11.1 Å thick with its lowest 16 atoms held, in a cell of 0.57 nm² by 24.7 Å. Its k-mesh is 3×3 for structures and 5×5 for energies, which are extrapolated from a Gaussian smearing of 0.2 eV, and have a dipole correction. The slab's runs have no spin, and each state was tested for a magnet from one start in rev-vdW-DF2. Against rev-vdW-DF2's, lengths are +0.8% in RPBE, +0.5% in BEEF-vdW, -0.1% in r²SCAN+rVV10. A depth is measured from the surface that a ball of radius 4 Å traces as it rolls over the film's nuclei. An atom is on the face where that is negative, shallow down to 2.15 Å, and deep from there to 4.3 Å.", "search": "PET-MAD relaxed 60 starts of the atom, on the face and under it, and found 7 minima that leave the other atoms on their sites. DFT relaxed the lowest few of each zone. A zone's state is the lowest that ended there. Any structure in which whole planes of the film had slid was set aside, even if lower, since these values are for the unfaulted film. PET-MAD then tried 6 bands between near minima, and 48 pushes of the atom. A top is the highest saddle that DFT converged on the lowest route that was found between two states, and was followed down on both sides. A route may begin at any site on the face whose depth is less than −0.8 Å, since moves along the face are taken to be easier. A lower state or route may exist, and a hop this near the face needn't have the bulk's barrier. Last, as a test, each buried state with a film atom over 0.6 Å off its clean site was shaken at random, by about 0.08 Å an atom, and relaxed again. One such shake can miss an unstable state.", "known_errors": ["Our check against measurements, mostly quoted ones, had only lone atoms in pure metals, with no halogen and only two on a lattice site. It added the interstitials' zero-point energies. For the deepest H's energy against the enthalpy of solution in the bulk, in 14 cases (H), rev-vdW-DF2 was off by a mean 0.11 eV (24% of their mean size), and by 21% in the changes between them, which met our mark. The first figure is 42% in RPBE, 52% in BEEF-vdW and 23% in r²SCAN+rVV10. For the face's state against the deepest, beside the enthalpy of segregation, in 15 cases (C, S, Si and H), rev-vdW-DF2 was off by a mean 0.29 eV (23% of their mean size), and by 56% in the changes between them, which missed our mark. The first figure is 25% in RPBE, 25% in BEEF-vdW and 30% in r²SCAN+rVV10. Those on a lattice site were off by 0.70 eV (50%) and 0.75 eV (79%), against measurements that we had marked beforehand as weak.", "For the barriers against measured ones, most of which are of diffusion in the bulk and were set beside the inner hop's, in 15 cases (C, H, N and O), rev-vdW-DF2 was off by a mean 0.24 eV (18% of their mean size), and by 34% in the changes between them, which missed our mark. The first figure is 17% in RPBE, 19% in BEEF-vdW and 19% in r²SCAN+rVV10.", "In random samples, the differences between a case's states and tops moved by a mean 0.01 eV (1% of their mean size) and at most 0.10 eV, in 174 cases, with two more k-points each way in rev-vdW-DF2. Lone atoms' formation energies then moved by a mean 0.01 eV (1% of their mean size) and at most 0.14 eV, in 171 cases. The Bader charges' grid wasn't tested.", "Our DFT code, a second code with its own datasets, differed on the energies between states and tops by a mean 0.02 eV (1% of their mean size) and at most 0.14 eV, in 122 cases, and in r²SCAN+rVV10 by a mean 0.02 eV (1% of their mean size) and at most 0.15 eV, in 122 cases. It didn't repeat the formation energies.", "On lattice sites, a larger slab moved those differences in rev-vdW-DF2 by a mean 0.11 eV (13% of their mean size) and at most 0.53 eV, in 18 cases, and the formation energies by a mean 0.09 eV (5% of their mean size) and at most 0.59 eV, in 20 cases.", "Between the atoms, a larger slab moved those differences in rev-vdW-DF2 by a mean 0.08 eV (4% of their mean size) and at most 0.37 eV, in 9 cases, and the formation energies by a mean 0.05 eV (4% of their mean size) and at most 0.20 eV, in 9 cases.", "With three times the starts, on the same potential, 1 of 119 states and 1 of 15 tops were new or over 0.05 eV lower."], "states": {"on the face": {"formation_energy_eV": {"from": "NH3 less 3/2 H2, in the gas", "rev-vdW-DF2": -1.13, "RPBE": -0.75, "BEEF-vdW": -1.01, "r²SCAN+rVV10": -1.1, "range": "0.38 eV, 38% of their mean size", "signs": "agree"}, "in_rev-vdW-DF2": {"depth_Å": -1.46, "height_over_the_clean_face's_outermost_atoms_Å": 1.16, "nearest_neighbours_Å": {"W": [1.99, 1.99, 2.09]}, "bader_charge_e": -1.25, "largest_move_of_a_film_atom_Å": 0.08, "strain_energy_of_the_film_without_its_guests_on_the_structures_mesh_eV": 0.12, "wavenumbers_cm-1": "268 483 573", "it_and_its_neighbours_Å": "N 0.00 0.00 1.16; W -1.59 0.48 0.05; W 0.98 -1.34 0.05; W 1.02 1.45 0.05"}}, "shallow": {"formation_energy_eV": {"from": "NH3 less 3/2 H2, in the gas", "rev-vdW-DF2": 1.32, "RPBE": 1.93, "BEEF-vdW": 1.67, "r²SCAN+rVV10": 1.57, "range": "0.61 eV, 38% of their mean size", "signs": "agree"}, "energy_over_that_on_the_face_eV": {"rev-vdW-DF2": 2.45, "RPBE": 2.68, "BEEF-vdW": 2.68, "r²SCAN+rVV10": 2.68, "range": "0.23 eV, 9% of their mean size", "signs": "agree"}, "in_rev-vdW-DF2": {"depth_Å": 0.55, "height_over_the_clean_face's_outermost_atoms_Å": -0.8, "nearest_neighbours_Å": {"W": [1.94, 2.02, 2.13, 2.13, 2.3, 2.3]}, "bader_charge_e": -1.5, "largest_move_of_a_film_atom_Å": 0.66, "strain_energy_of_the_film_without_its_guests_on_the_structures_mesh_eV": 1.68, "wavenumbers_cm-1": "355 402 781", "it_and_its_neighbours_Å": "N 0.00 0.00 -0.80; W -0.85 -1.19 0.48; W 0.77 1.08 -2.32; W 1.99 0.01 -0.03; W -0.65 1.88 -0.03; W 0.68 -1.76 -2.11; W -1.89 0.05 -2.11"}}, "deep": {"formation_energy_eV": {"from": "NH3 less 3/2 H2, in the gas", "rev-vdW-DF2": 1.96, "RPBE": 2.55, "BEEF-vdW": 2.31, "r²SCAN+rVV10": 2.28, "range": "0.59 eV, 26% of their mean size", "signs": "agree"}, "energy_over_that_on_the_face_eV": {"rev-vdW-DF2": 3.09, "RPBE": 3.3, "BEEF-vdW": 3.32, "r²SCAN+rVV10": 3.38, "range": "0.29 eV, 9% of their mean size", "signs": "agree"}, "in_rev-vdW-DF2": {"depth_Å": 3.03, "height_over_the_clean_face's_outermost_atoms_Å": -3.25, "nearest_neighbours_Å": {"W": [1.95, 1.95, 2.18, 2.18, 2.21, 2.21]}, "bader_charge_e": -1.54, "largest_move_of_a_film_atom_Å": 0.48, "strain_energy_of_the_film_without_its_guests_on_the_structures_mesh_eV": 1.73, "wavenumbers_cm-1": "386 405 881", "it_and_its_neighbours_Å": "N 0.00 0.00 -3.25; W 0.82 1.15 -4.60; W -0.77 -1.09 -1.83; W 0.67 -1.75 -4.37; W -1.87 0.05 -4.37; W -0.64 1.79 -2.13; W 1.91 0.00 -2.13"}}}, "barriers": {"rates": "By transition-state theory for one atom, at kT/h over the highest in free energy of the top and the two states, with no tunnelling or count of equivalent paths. Only that atom vibrates, harmonically and as in rev-vdW-DF2, with modes under 50 cm⁻¹ raised to that. At a top it has the two modes across its own motion.", "°C": [200, 300, 400], "from the face to the shallow state": {"route": "PET-MAD's route has 1 saddle.", "inward": {"barrier_eV": {"rev-vdW-DF2": 2.61, "RPBE": 2.79, "BEEF-vdW": 2.81, "r²SCAN+rVV10": 2.9, "range": "0.29 eV, 10% of their mean size"}, "rev-vdW-DF2_zero_point_change_to_the_top_eV": 0.0, "rev-vdW-DF2_prefactor_at_300_°C_per_s": "5.0e+12", "log10_rate_constant_per_s": {"rev-vdW-DF2": [-15.1, -10.2, -6.8], "RPBE": [-17.0, -11.8, -8.2], "BEEF-vdW": [-17.2, -11.9, -8.3], "r²SCAN+rVV10": [-18.2, -12.8, -9.0], "range": [3.1, 2.6, 2.2]}}, "outward": {"barrier_eV": {"rev-vdW-DF2": 0.16, "RPBE": 0.11, "BEEF-vdW": 0.13, "r²SCAN+rVV10": 0.22, "range": "0.11 eV, 71% of their mean size"}, "rev-vdW-DF2_zero_point_change_to_the_top_eV": -0.02, "rev-vdW-DF2_prefactor_at_300_°C_per_s": "6.1e+12", "log10_rate_constant_per_s": {"rev-vdW-DF2": [11.2, 11.5, 11.7], "RPBE": [11.8, 12.0, 12.1], "BEEF-vdW": [11.6, 11.8, 12.0], "r²SCAN+rVV10": [10.6, 11.0, 11.3], "range": [1.2, 1.0, 0.8]}}, "top_in_rev-vdW-DF2": {"depth_Å": 0.09, "height_over_the_clean_face's_outermost_atoms_Å": -0.42, "nearest_neighbours_Å": {"W": [1.95, 1.99, 1.99, 2.07]}, "bader_charge_e": -1.42, "largest_move_of_a_film_atom_Å": 0.52, "strain_energy_of_the_film_without_its_guests_on_the_structures_mesh_eV": 1.58, "wavenumbers_cm-1": "580 685", "it_and_its_neighbours_Å": "N 0.00 0.00 -0.42; W 1.05 1.48 0.30; W 0.91 -1.71 0.04; W -1.92 0.29 0.04; W -0.54 -0.77 -2.26"}, "minima_on_its_two_sides_in_rev-vdW-DF2": {"outer": {"is": "on the face", "depth_Å": -1.44, "eV_against_the_top_on_the_structures_mesh": -2.52}, "inner": {"is": "shallow", "depth_Å": 0.57, "eV_against_the_top_on_the_structures_mesh": -0.15}}}, "from the shallow state to the deep state": {"route": "PET-MAD's route has 2 saddles, of which DFT tried the highest 2.", "inward": {"barrier_eV": {"rev-vdW-DF2": 1.7, "RPBE": 1.64, "BEEF-vdW": 1.67, "r²SCAN+rVV10": 1.91, "range": "0.27 eV, 16% of their mean size"}, "rev-vdW-DF2_zero_point_change_to_the_top_eV": -0.01, "rev-vdW-DF2_prefactor_at_300_°C_per_s": "5.6e+12", "log10_rate_constant_per_s": {"rev-vdW-DF2": [-5.3, -2.1, 0.1], "RPBE": [-4.7, -1.6, 0.5], "BEEF-vdW": [-5.0, -1.9, 0.3], "r²SCAN+rVV10": [-7.6, -4.0, -1.5], "range": [2.9, 2.4, 2.0]}}, "outward": {"barrier_eV": {"rev-vdW-DF2": 1.06, "RPBE": 1.02, "BEEF-vdW": 1.03, "r²SCAN+rVV10": 1.21, "range": "0.19 eV, 18% of their mean size"}, "rev-vdW-DF2_zero_point_change_to_the_top_eV": -0.02, "rev-vdW-DF2_prefactor_at_300_°C_per_s": "6.2e+12", "log10_rate_constant_per_s": {"rev-vdW-DF2": [1.6, 3.6, 5.0], "RPBE": [2.1, 4.0, 5.3], "BEEF-vdW": [2.0, 3.9, 5.2], "r²SCAN+rVV10": [0.1, 2.3, 3.9], "range": [2.0, 1.7, 1.4]}}, "top_in_rev-vdW-DF2": {"depth_Å": 2.51, "height_over_the_clean_face's_outermost_atoms_Å": -2.64, "nearest_neighbours_Å": {"W": [1.94, 1.94, 1.96, 1.99]}, "bader_charge_e": -1.43, "largest_move_of_a_film_atom_Å": 0.24, "strain_energy_of_the_film_without_its_guests_on_the_structures_mesh_eV": 1.47, "wavenumbers_cm-1": "628 791", "it_and_its_neighbours_Å": "N 0.00 0.00 -2.64; W 1.74 -0.66 -2.07; W -1.20 1.42 -2.07; W 0.29 0.41 -4.53; W -1.10 -1.55 -2.04"}, "minima_on_its_two_sides_in_rev-vdW-DF2": {"outer": {"is": "shallow", "depth_Å": 1.97, "eV_against_the_top_on_the_structures_mesh": -0.66}, "inner": {"is": "deep", "depth_Å": 3.03, "eV_against_the_top_on_the_structures_mesh": -1.1}}}}, "run_times": ["rev-vdW-DF2 single points on a crystal at several volumes in VASP (1 atoms): 403 s on 16 vCPUs (AMD EPYC).", "RPBE single points on a crystal at several volumes in VASP (1 atoms): 21 s on 16 vCPUs (AMD EPYC).", "BEEF-vdW single points on a crystal at several volumes in VASP (1 atoms): 228 s on 16 vCPUs (Intel Xeon).", "r²SCAN+rVV10 single points on a crystal at several volumes in VASP (1 atoms): 94 s on 16 vCPUs (AMD EPYC).", "a search with the learned potential PET-MAD, 6 runs (48 to 49 atoms): 15 to 388 s each on 16 vCPUs (AMD EPYC).", "rev-vdW-DF2 relaxation of a slab in VASP, with the learned potential PET-MAD choosing the steps, 9 runs (48 to 49 atoms): 433 to 1,390 s each on 16 vCPUs (AMD EPYC).", "rev-vdW-DF2 single point on a slab in VASP, with Bader's charges by critic2, 7 runs (48 to 49 atoms): 610 to 1,525 s each on 16 vCPUs (AMD EPYC).", "RPBE, BEEF-vdW and r²SCAN+rVV10 single points on a slab in VASP, 6 runs (48 to 49 atoms): 2,260 to 6,074 s each on 16 vCPUs (AMD EPYC).", "rev-vdW-DF2 test for spin in VASP (48 atoms): 1,117 s on 16 vCPUs (AMD EPYC).", "rev-vdW-DF2 test for spin, force constants of a guest, and single point without it in VASP, 5 runs (49 atoms): 2,355 to 3,473 s each on 16 vCPUs (AMD EPYC).", "rev-vdW-DF2 search for a saddle in VASP, with the learned potential PET-MAD choosing the steps, 3 runs (49 atoms): 1,025 to 1,681 s each on 16 vCPUs (AMD EPYC, Intel Xeon).", "rev-vdW-DF2 relaxations from a saddle's two sides in VASP, with the learned potential PET-MAD choosing the steps, 2 runs (49 atoms): 2,970 to 4,417 s each on 16 vCPUs (AMD EPYC).", "rev-vdW-DF2 relaxation of a molecule, and its single points in four functionals, in VASP, 2 runs (2 to 4 atoms): 132 to 197 s each on 16 vCPUs (AMD EPYC, Intel Xeon)."]}